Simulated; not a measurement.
{"formula": "Na4UMo4O16", "space_group": "I4_1/a", "property": "band gap", "method": {"name": "HSE06, without phonons or spin–orbit coupling", "program": "dft", "known_error": "We have no test on such magnets, and in our tests on four magnetic dioxides of actinides HSE06 missed the measured gap by 0.3 eV on average."}, "notes": ["Spin–orbit coupling, which is left out, splits a partly filled f shell, and may change this gap markedly.", "Coordinates of k are in the reciprocal axes of the conventional cell.", "The remaining notes are on the crystal's structure and ground state.", "The ground state's moments on uranium are the spins alone, without the orbital moments that spin–orbit coupling brings. The real moments on uranium, and their order, may be quite different, or they may vanish.", "r²SCAN+U can choose the wrong magnetic order, or give one to a crystal that really has none."], "caution": "The crystal's structure or ground state is in some doubt; see the notes after the results.", "structure": {"origin_choice": 2, "cell": {"a": 11.353, "c": 11.748}, "sites": [["Na", "16f", 0.118, 0.0313, 0.3443], ["U", "4a", 0, 0.25, 0.125], ["Mo", "16f", 0.0909, 0.0683, 0.8678], ["O", "16f", 0.0407, 0.4065, 0.7971], ["O", "16f", 0.061, 0.3642, 0.2856], ["O", "16f", 0.0855, 0.4255, 0.0603], ["O", "16f", 0.179, 0.4569, 0.4793]], "relaxed_in": "r²SCAN+U (U = 1 eV on uranium and 2.7 eV on Mo)", "starting_structure": "a calculated one from the Materials Project"}, "values": {"band_gap_eV": 3.02, "gap_type": "direct", "valence_top_at": "zone-boundary point k = (0, 0, 1)", "conduction_bottom_at": "zone-boundary point k = (0, 0, 1)", "least_direct_gap_eV": 3.02, "band_gap_with_spin_orbit_eV": null, "sizes_of_the_largest_moments_within_atomic_spheres_μB": {"U": 1.72}}, "ground_state": {"method": "r²SCAN+U", "program": "dft", "energy_above_hull_meV_per_atom": 0, "band_gap_eV": 1.68, "band_gap_with_spin_orbit_eV": 1.48, "magnetic_order": "ferromagnetic", "kind_of_order_is_decided_in_this_method": false}, "notes_on_the_results": {"notes": ["Both edges belong to the majority spin.", "HSE06 with spin–orbit coupling isn't set up here for magnets. The change that the coupling makes in r²SCAN+U would leave a gap of 2.82 eV, but what it does to this partly filled shell there needn't hold in HSE06.", "The remaining notes are on the crystal's structure and ground state.", "The magnetic order is undecided, since the lowest states are too close to rank with confidence.", "An order of the f orbitals shifts atoms by up to 0.02 Å, which is averaged out in the structure that is given.", "The ground state's band edges weren't searched for again with spin–orbit coupling, so its gap with that may be too wide."]}, "run_times": {"this_property": ["HSE06 single point with band energies, 2 runs (50 atoms, 16 k-points, bands at 4 k-points, spin-polarised): 33 to 48 min each on 32 vCPUs (AMD EPYC).", "PBEsol+U single point, with its SCF unconverged (50 atoms, 4 k-points, spin-polarised): 5.2 min on 4 vCPUs (AMD EPYC).", "PBEsol+U single point (50 atoms, 4 k-points, spin-polarised): 6.9 min on 16 vCPUs (AMD EPYC).", "PBEsol+U single point (50 atoms, 4 k-points, spin-polarised): 56 s on 4 vCPUs (AMD EPYC).", "PBEsol+U search for the lowest filling of the orbitals (50 atoms, 4 k-points, spin-polarised, light settings): 5.2 min on 16 vCPUs (AMD EPYC).", "Together these used 47 vCPU-hours."]}}